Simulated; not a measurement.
{"formula": "AuCl5", "space_group": "Cmcm", "property": "relaxed structure and formation energy", "method": {"name": "r²SCAN+rVV10", "program": "dft", "known_error": "On crystals of molecules or chains in our tests, it missed measured formation enthalpies by 0.07 eV per atom and volumes by 3% on average. Its competing phases and elements may have used any of our builds. Put on one zero, their energies agreed within 0.13 meV per atom in nine of ten, but about one magnetic run in fifty ended in another state."}, "notes": ["The values with spin–orbit coupling rest on a further run, with no atom moved. All the others leave it out.", "The hull is built from a list of measured and predicted phases of these elements, in the same method. Most of those were relaxed by a learned potential and then loosely by DFT, which in a few left the potential's cell as it was.", "In our tests the cohesive energies of 22 transition metals missed by 0.4 eV per atom on average, and a compound carries its elements' errors in proportion.", "A label such as Cl1 counts that element's sites, in the structure's order.", "The formation energy is relative to fcc Au and Cl₂ molecules.", "DFT overbinds the Cl₃⁻ ion. In our test of the free ion, Cl⁻ and Cl₂ bind by 1.07 eV in CCSD(T), but by 1.50 in r²SCAN and 1.29 in HSE06. So a crystal that holds it can seem more stable than it is, by about that difference for each ion. In our tests on three salts of Br₃⁻ and I₃⁻, which are measured from the solid halogens, r²SCAN and HSE06 differed by under 0.1 eV, against 0.6 to 0.7 for those of F₃⁻."], "caution": "Some of these results are doubtful; see the notes after them.", "values": {"formation_energy_eV_per_atom": -0.307, "energy_above_hull_meV_per_atom": 65, "cohesive_energy_eV_per_atom": 2.04, "band_gap_eV": 0.87, "gap_is_direct": true, "least_direct_gap_eV": 0.87, "density_g_per_cm3": 3.84, "volume_Å3_per_atom": 26.97, "magnetic_order": "none", "formation_energy_with_spin_orbit_eV_per_atom": -0.317, "band_gap_with_spin_orbit_eV": 0.91, "least_direct_gap_with_spin_orbit_eV": 0.91, "dimensions_of_bonding": 1, "is_polar": false, "nearest_neighbours_Å": {"Cl–Cl": 2.27, "Au–Cl": 2.29}, "neighbours": {"Au": "4 Cl (2 at 2.29 and 2 at 2.30 Å) [AuCl₄ square]", "Cl1": "2 Cl at 2.27 Å (180° apart)", "Cl2": "1 Cl at 2.27 Å and 1 Au at 2.30 Å (Cl–Cl–Au 101°)", "Cl3": "1 Au at 2.29 Å"}, "lowest_mixture_of_other_formulas": [{"formula": "AuCl3", "space_group": "P2_1/c", "share_of_atoms": 0.667, "formation_energy_eV_per_atom": -0.454, "structure_is_from": "the Materials Project"}, {"formula": "Cl2", "space_group": "Cmce", "share_of_atoms": 0.333, "formation_energy_eV_per_atom": -0.207, "structure_is_from": "the Materials Project"}], "energy_above_that_mixture_meV_per_atom": 65}, "structure": {"cell": {"a": 7.637, "b": 7.601, "c": 11.152}, "sites": [["Au", "4c", 0, 0.2822, 0.25], ["Cl", "4a", 0, 0, 0], ["Cl", "8f", 0, 0.2918, 0.0435], ["Cl", "8g", 0.2, 0.7725, 0.25]], "relaxed_in": "r²SCAN+rVV10", "before_relaxation": {"source": "a calculated one from the Open Quantum Materials Database", "space_group": "Cmc2_1", "cell": {"a": 8.07, "b": 7.931, "c": 10.945}, "sites": [["Au", "4a", 0, 0.2179, 0], ["Cl", "4a", 0, 0.2009, 0.2116], ["Cl", "4a", 0, 0.2342, 0.7879], ["Cl", "4a", 0, 0.4853, 0.2523], ["Cl", "8b", 0.2131, 0.2794, 0.5004]]}}, "notes_on_the_results": {"notes": ["DFT reaches this structure both by itself and after a learned potential has taken the relaxation's first steps. No distortion of lower symmetry was looked for, except any that an order of spins or orbitals brings, so the crystal may be unstable against one.", "The crystal's relaxation began in space group Cmc2_1 with 12 atoms in the primitive cell, and ended within 0.03 Å of the higher symmetry of space group Cmcm.", "The strongest bonds, judged by their lengths, form chains, and the shortest contact between those is Cl–Cl at 3.05 Å.", "No other structure of this formula was found to lie lower.", "No moments survive from a start with parallel spins.", "The band gap is direct, at the zone-boundary point k = (1, 0, 0). Here k is in the reciprocal axes of the conventional cell.", "In our tests on compounds of Rh, Ir, Pd, Pt or Au with oxygen or a halogen, so narrow a gap in r²SCAN+rVV10 was typically 45 to 65% narrower than HSE06's, which may itself be too wide."]}, "run_times": {"relaxation_and_ground_state": ["The learned potential PET-MAD, first guess at the structure, which DFT may not use (12 atoms): 14 s on 4 vCPUs (AMD EPYC).", "r²SCAN+rVV10 single point, 5 runs (12 atoms): from 20 s (48 k-points) to 30 s (128 k-points) on 4 vCPUs (Intel Xeon), summing to 2.0 min.", "r²SCAN+rVV10 relaxation, 4 runs (12 atoms): from 5 s (144 k-points, 2 steps) to 19 s (72 k-points, 10 steps) on 16 vCPUs, summing to 47 s.", "r²SCAN+rVV10 single point with band energies (12 atoms, 64 k-points, bands at 100 k-points): 10 s on 16 vCPUs (AMD EPYC).", "r²SCAN+rVV10 single point with band energies (12 atoms, 64 k-points, bands at 20 k-points): 31 s on 4 vCPUs (Intel Xeon).", "r²SCAN+rVV10+SOC single point with band energies (12 atoms, 48 k-points, bands at 13 k-points): 21 s on 16 vCPUs (Intel Xeon).", "Together these used 32 vCPU-minutes."]}}